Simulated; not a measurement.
{"formula": "UNiP2", "space_group": "I4/mmm", "property": "band gap", "method": {"name": "HSE06, without phonons or spin–orbit coupling", "program": "dft", "known_error": "In our tests HSE06 closed several narrow gaps, of up to 0.3 eV, and an optical one of 0.75 eV. A zero can also be false where the real crystal has a lower symmetry."}, "notes": ["The run keeps the crystal's symmetry, so it could miss a gap that needs orbitals or charges to order.", "The remaining notes are on the crystal's structure and ground state.", "A partly filled 5f shell has several states in r²SCAN, and a calculation can end in one that is up to 0.1 eV per atom above the lowest, with another gap and another ranking of the magnetic orders. In our tests, r²SCAN's volumes for metals with moments on uranium ran from 4% too small to 7% too large.", "DFT can miss strong correlation in the 5f bands of uranium, so the real states at the Fermi level may be quite different.", "r²SCAN can give a metal moments that are too large, or that the real one lacks, and can choose the wrong order."], "caution": "The crystal's structure or ground state is in some doubt; see the notes after the results.", "values": {"band_gap_eV": 0.0}, "structure": {"cell": {"a": 3.711, "c": 18.806}, "sites": [["U", "4e", 0, 0, 0.1141], ["Ni", "4d", 0, 0.5, 0.25], ["P", "4c", 0, 0.5, 0], ["P", "4e", 0, 0, 0.3214]], "relaxed_in": "r²SCAN", "starting_structure": "a calculated one from the Alexandria database"}, "ground_state": {"method": "r²SCAN", "program": "dft", "energy_above_hull_meV_per_atom": 43, "band_gap_eV": 0.0, "band_gap_with_spin_orbit_eV": 0.0, "magnetic_order": "ferrimagnetic", "kind_of_order_is_decided_in_this_method": false}, "notes_on_the_results": {"notes": ["Neither spin has a gap at the Fermi level in HSE06.", "The remaining notes are on the crystal's structure and ground state.", "Another structure of this formula, one from the Materials Project in space group Pmm2, lies 12 meV per atom below the crystal.", "The ground state's moments on uranium are the spins alone, without the orbital moments that spin–orbit coupling brings. The real moments on uranium, and their order, may be quite different, and in many such metals they vanish.", "The magnetic order is undecided, since the lowest states are too close to rank with confidence.", "Spin–orbit coupling takes the ground state's density of states at the Fermi level from 0.50 to 0.65 per eV per atom. So large a change may come from a sharp peak, and is then unreliable."]}, "run_times": {"this_property": ["HSE06 single point with band energies (8 atoms, 144 k-points, bands at 7 k-points, spin-polarised): 1.7 h on 16 vCPUs (Intel Xeon).", "PBEsol+U single point, 3 runs (8 atoms, 25 k-points, spin-polarised): 10 to 54 s each on 4 vCPUs (Intel Xeon), summing to 79 s.", "PBEsol+U search for the lowest filling of the orbitals (8 atoms, 25 k-points, spin-polarised, light settings): 37 s on 4 vCPUs (Intel Xeon).", "HSE06 single point with band energies, with its SCF unconverged, 2 runs (8 atoms, 144 k-points, bands at 7 k-points, spin-polarised): 84 s to 2.3 min each on 16 vCPUs (Intel Xeon).", "HSE06 single point with band energies, unfinished, 2 runs (8 atoms, 144 k-points, bands at 7 k-points, spin-polarised): 5.0 h each on 16 vCPUs (Intel Xeon).", "Together these used 189 vCPU-hours."]}}